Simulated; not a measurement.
{"formula": "Au3Zn2Sn2", "space_group": "C2/m", "property": "Mössbauer parameters", "of": {"nucleus": "197Au"}, "method": {"name": "r²SCAN", "program": "dft", "known_error": "Those of linear gold(I) were 11 to 38% too small, and those of square-planar gold(III) up to 1.9 mm/s off, most of all where the measured one is near zero."}, "notes": ["Spin–orbit coupling is left out, which can move the gradients at and beside Au and Sn. In our tests it moved some heavy elements' by next to nothing, and Bi's in Bi₂Se₃ by over half.", "The line was fitted to shifts from −1.47 to +2.45 mm/s, so one outside that range may be further off."], "caution": "Some of these results are doubtful; see the notes after them.", "values": {"sites": {"Au1": {"isomer_shift_mm_per_s": null, "quadrupole_splitting_mm_per_s": 0.63, "Vzz_1e21_V_per_m2": 5.9, "asymmetry": 0.04, "Vzz_axis": "at 66° to its shortest bond (to Zn)"}, "Au2": {"isomer_shift_mm_per_s": null, "quadrupole_splitting_mm_per_s": 0.49, "Vzz_1e21_V_per_m2": 4.65, "asymmetry": 0.03, "Vzz_axis": "towards a neighbouring Zn"}}}, "structure": {"cell": {"a": 7.456, "b": 4.321, "c": 10.168, "beta": 119.39}, "sites": [["Au", "2a", 0, 0, 0], ["Au", "4i", 0.1873, 0, 0.7841], ["Zn", "4i", 0.4075, 0, 0.1097], ["Sn", "4i", 0.2469, 0, 0.3653]], "relaxed_in": "r²SCAN", "starting_structure": "a calculated one from the Alexandria database"}, "ground_state": {"method": "r²SCAN", "program": "dft", "energy_above_hull_meV_per_atom": 61, "magnetic_order": "none"}, "notes_on_the_results": {"notes": ["The parameters are for atoms at rest. Velocities are for the γ ray of 77.3 keV. The splitting has the sign of eQVzz, for the ground level's tabulated quadrupole moment Q of +547 mb (Stone, IAEA, INDC(NDS)-0833, 2021). A site's number counts its element's sites in the structure's order.", "At Au1 the isomer shift comes out as +2.13 mm/s.", "At Au1, a coarser mesh of k-points changes the quadrupole splitting by 0.04 mm/s.", "At Au2 the isomer shift comes out as +3.76 mm/s.", "At Au2, a coarser mesh of k-points changes the quadrupole splitting by 0.03 mm/s.", "By Löwdin's projections in the DFT code, Au1's d orbitals hold 9.76 electrons, and dxy + dx²−y² − (dxz + dyz)/2 − dz² is +0.01, with z along the axis of Vzz; Au2's d orbitals hold 9.70 electrons, and dxy + dx²−y² − (dxz + dyz)/2 − dz² is −0.03, with z along the axis of Vzz. These counts move charge from anions to cations, so they compare only between sites with like neighbours, and to about 0.03 electron. A positive imbalance makes Vzz more positive, but uneven p orbitals, which aren't counted, often outweigh it.", "The isomer shift is against a source in Pt, from the density at the nucleus by a straight line that is fitted to the measured shifts of 12 sites. It misses those by nearly a fifth of their range, so the shift isn't given as a value.", "The remaining notes are on the crystal's structure and ground state.", "The crystal's relaxation moved far from the starting structure.", "The crystal's structure is within 0.1 Å of space group R-3m."]}, "run_times": {"this_property": ["r²SCAN single point with electric field gradients (7 atoms, 2,888 k-points): 41 s on 16 vCPUs (Intel Xeon).", "r²SCAN single point with electric field gradients on a coarser k-mesh as a check (7 atoms, 1,350 k-points): 42 s on 4 vCPUs (Intel Xeon).", "r²SCAN single point (7 atoms, 640 k-points): 28 s on 16 vCPUs (AMD EPYC).", "Together these used 21 vCPU-minutes."]}}